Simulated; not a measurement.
{"formula": "YSc9Zr2", "space_group": "P4/mmm", "property": "orbital make-up of the electronic states", "method": {"name": "r²SCAN, with Löwdin's projections of the states", "program": "our DFT code", "known_error": "In our tests on 61 crystals, our DFT code and VASP agreed within 0.05 eV on a centre and 1 point on a share nine times in ten, but another choice of orbitals often changes a share by 10 to 60% of itself, and typically moves a centre by 0.1 eV, or by 0.3 for an early metal's d and 0.7 for a metal's p."}, "notes": ["Our DFT code projects the states on free atoms' orbitals, made orthogonal by Löwdin's method, and our own script averages over energy, so counts and shares are approximate.", "A shell's centre is the mean energy of the middle 80% of its filled states, over all its element's atoms, and its marks are the means around their 10% and 90% points. Its count includes its share of the bonds, so a formally empty shell has one too.", "Energies are from the Fermi level, and states are counted down to −17 eV. A shell may have gaps between its marks, so its centre is a mean and needn't be a level. Weight in a distant band can pull a mark far out, and the centre too.", "Densities of states are of both spins, and are converged to about 5%, except beside narrow peaks and in dips. Those at the Fermi level are averaged over about 0.1 eV, so beside a steep edge they take in its tail.", "The rest of the states lies in shells that aren't named, such as most elements' outer s, or in no orbital, as between the atoms. Most metals' empty p shells aren't projected on, so their neighbours' counts and shares take in part of that weight.", "The d shells of Y and Sc are wide enough to take in part of the neighbours' states, so their weight in the filled states and at the Fermi level can be too high.", "The remaining notes are on the crystal's structure and ground state.", "r²SCAN can give a metal moments that are too large, or that the real one lacks, and can choose the wrong order."], "caution": "The crystal's structure or ground state is in some doubt; see the notes after the results.", "structure": {"cell": {"a": 4.724, "c": 13.654}, "sites": [["Y", "1a", 0, 0, 0], ["Sc", "1c", 0.5, 0.5, 0], ["Sc", "2e", 0, 0.5, 0.5], ["Sc", "2h", 0.5, 0.5, 0.3379], ["Sc", "4i", 0, 0.5, 0.1798], ["Zr", "2g", 0, 0, 0.3367]], "relaxed_in": "r²SCAN", "starting_structure": "a calculated one from the Alexandria database"}, "values": {"filled_shells": {"Y 4d": {"electrons_per_atom": 2.3, "centre_eV": -1.1, "lower_mark_eV": -2.4, "upper_mark_eV": -0.3}, "Sc 3d": {"electrons_per_atom": 1.8, "centre_eV": -0.97, "lower_mark_eV": -2.1, "upper_mark_eV": -0.3}, "Zr 4d": {"electrons_per_atom": 3.3, "centre_eV": -0.99, "lower_mark_eV": -2.2, "upper_mark_eV": -0.3}}, "states_at_the_fermi_level_per_eV_per_atom": 0.85, "mean_states_per_eV_per_atom_in_ranges_from_the_fermi_level": {"−1.5 to 0 eV": 1.24, "−0.3 to 0 eV": 0.96, "0 to 0.3 eV": 1.14, "0 to 1.5 eV": 1.6}, "shares_at_the_fermi_level_percent": {"Sc 3d": 56, "Zr 4d": 17, "Y 4d": 8, "the rest": 18}, "states_at_the_fermi_level_per_eV_per_atom_of_its_element": {"Y 4d": 0.87, "Sc 3d": 0.64, "Zr 4d": 0.89}}, "ground_state": {"method": "r²SCAN", "program": "our DFT code", "energy_above_hull_meV_per_atom": 81, "magnetic_order": "antiferromagnetic"}, "notes_on_the_results": {"notes": ["Within 1.5 eV of the Fermi level the density of states, per eV and atom and averaged over about 0.1 eV, is highest (1.87) at +0.90 eV. Within 1.5 eV of the Fermi level it is lowest (0.81) at −0.05 eV.", "The remaining notes are on the crystal's structure and ground state.", "In its magnetic order, a distortion shifts atoms by up to 0.08 Å, which is averaged out in the structure that is given."]}, "run_times": {"this_property": ["Our DFT code, r²SCAN single point with density of states (24 atoms, 192 k-points, 588-point k-mesh for the density of states, spin-polarised): 22 min on 16 vCPUs (AMD EPYC).", "Our DFT code, r²SCAN single point with density of states (24 atoms, 432 k-points, 588-point k-mesh for the density of states, spin-polarised): 10 min on 32 vCPUs (AMD EPYC).", "Our DFT code, r²SCAN single point with density of states, with its SCF unconverged (24 atoms, 432 k-points, 588-point k-mesh for the density of states, spin-polarised): 14 min on 16 vCPUs (AMD EPYC).", "Together these used 15 vCPU-hours."]}}